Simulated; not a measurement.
{"formula": "RbK2OI", "space_group": "P4/mmm", "property": "band gap", "method": {"name": "HSE06, without phonons or spin–orbit coupling, but for the values that name the coupling", "program": "dft", "known_error": "In our tests on 150 semiconductors to which it gave 1 to 4 eV, HSE06 missed the measured gap by 0.3 eV on average, and was up to about 1 eV too narrow in ionic ones."}, "notes": ["The change that spin–orbit coupling makes to the gap is from HSE06 made self-consistent with it."], "values": {"band_gap_eV": 2.02, "gap_type": "direct", "valence_top_at": "Γ", "conduction_bottom_at": "Γ", "least_direct_gap_eV": 2.02, "band_gap_with_spin_orbit_eV": 2.02, "least_direct_gap_with_spin_orbit_eV": 2.02}, "structure": {"cell": {"a": 5.269, "c": 5.514}, "sites": [["Rb", "1a", 0, 0, 0], ["K", "2e", 0, 0.5, 0.5], ["O", "1b", 0, 0, 0.5], ["I", "1c", 0.5, 0.5, 0]], "relaxed_in": "r²SCAN+rVV10", "starting_structure": "a calculated one, made by putting other elements into a structure from the Materials Project or the Crystallography Open Database and relaxing it with the learned potential PET-OMat"}, "ground_state": {"method": "r²SCAN+rVV10", "program": "dft", "energy_above_hull_meV_per_atom": 16, "band_gap_eV": 1.22, "band_gap_with_spin_orbit_eV": 1.22, "magnetic_order": "none"}, "run_times": {"this_property": ["HSE06 single point with band energies (5 atoms, 5×5×5 k-mesh, bands at 4 k-points): 16 s on 16 vCPUs (Intel Xeon).", "HSE06 single point (5 atoms, 32 k-points): 6 s on 16 vCPUs (Intel Xeon).", "HSE06+SOC single point (5 atoms, 32 k-points): 19 s on 16 vCPUs (Intel Xeon).", "Together these used 11 vCPU-minutes."]}}